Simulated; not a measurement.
{"step": "CH3OH* → CH3O* + H*", "covered_by": "hfac*, 3 in the cell, or 1.7 a nm²", "abbreviations": {"hfac": "hexafluoroacetylacetonate, C5HO2F6"}, "face": "Rh(211)", "about": "Part of a network of reactions for the thermal atomic layer deposition of Rh on itself. The slab was cut from the crystal at rev-vdW-DF2's lattice (a = 3.811 Å), and is 8.4 Å thick, with its lowest 50% of atoms held. It has (111) terraces three atoms wide, between (100) steps. In rev-vdW-DF2's tests of this slab with Cl, CO and an adatom, a finer k-mesh than the energies' moved an energy of adsorption by up to 0.02 eV (1.3%), a wider cell (where the site was the same) by 0.006 eV (0.4%), and more held layers by 0.03 eV (1.7%), where the percentages are of those energies' mean size. The clean slab has no moment in rev-vdW-DF2, but r²SCAN+rVV10 has a magnetic state that is 2 meV an atom lower, which isn't used.", "method": "Plane-wave PAW DFT in our DFT code. rev-vdW-DF2 made the structures and vibrations, from starts that learned potentials proposed, and r²SCAN+rVV10, optB88-vdW and RPBE are single points on those structures. optB88-vdW is close kin to rev-vdW-DF2, so their agreement shows little. RPBE has no dispersion, so it binds large fragments too weakly, to the slab and to each other. A star marks what is adsorbed. Energies are electronic, with no zero-point energy unless they say so. PET-MAD ran with D3 dispersion. The slab is Rh120, with its lowest 60 atoms held, in a cell of 1.78 nm² by 27.5 Å, with a dipole correction. Its k-mesh is 2×2 shifted for structures and 2×2 shifted for energies, which are extrapolated from a Gaussian smearing of 0.2 eV. Each energy had a search for lower electronic states. rev-vdW-DF2's also tested for a magnet, and the other methods have spin only where it found one. In a bond or a structure the slab's atoms are marked (s) and the layer's (l), and z is from the slab's highest atom under the layer alone. Atoms count as bonded within 1.22 times the sum of their covalent radii plus 0.1 Å, and hollows of different stacking aren't told apart. Wavenumbers are with the slab held still, so by the reduced mass the stretch of a bond to one of its atoms is too low, by up to about half where that atom is much the lighter. The layer is held still too, so the stretch of a heavy atom's bond to one of its light atoms can be several times too low. The layer's copies are spectators, and whatever the equation names is added to them. Every structure has that same count, which stay whole on the slab but are arranged anew, and its energy is taken against the layer alone, as its own search arranged it, which needn't be the lowest way. What is added can squeeze the spectators into the rest of a small cell, which can cost more than on a wide face at this coverage. Only a metal atom that is added, bare or in a complex, may bond to spectators, and not if one of its ligands is their like. Any other bond to one counts as another species, and so as another step. Whether such a layer would form, or last at a process's temperature, isn't tested here. Each reactant and product is at its lowest found, in a cell of its own with the whole layer.", "the_layer_alone_in_rev-vdW-DF2": {"copies_by_their_bonds": {"C to 1 Rh (×2); O to 1 Rh (×2)": 3}}, "search": "The learned potential PET-MAD began 18 scans and 40 guesses with the bonds half made, tried tops in 64 further arrangements of the spectators, and refined the lowest. DFT tried 3 of its lowest paths, and a lower one may exist. Moves between sites, of the spectators too, are taken to be faster than the step.", "known_errors": ["Against 15 barriers of small molecules on Ru, Rh, Ir and NiAl, derived from measurements (three are those of functionals that match molecular beams, one of them RPBE), the mean absolute error was 0.41 eV (46% of the mean size) in rev-vdW-DF2, 0.50 (55%) in r²SCAN+rVV10, 0.35 (39%) in optB88-vdW and 0.16 (18%) in RPBE. On average rev-vdW-DF2 put the 7 from the gas 0.56 eV (77%) too low, the 5 splittings on the surface 0.29 eV (31%) too low and the 3 recombinations 0.28 eV (22%) too high. In rev-vdW-DF2, 29 differences between them of over 0.2 eV (0.87 on average) were 58% off, and 86% had the right sign. So rev-vdW-DF2 missed our pass mark (0.2 eV and 25%, with differences under 50% off and 85% right in sign). RPBE met it. Trends between faces are barely tested. No measured case had a halogen, a precursor or a large ligand, or was on Mo or a silicide.", "That check is of clean faces. Among spectators only two values were checked, water's binding among O on Ru and CO's barrier to burning among O on Rh (with 0.44 of a layer, against the measured 0.5), and the mean absolute error was 0.18 eV (20% of the mean size) in rev-vdW-DF2, 0.33 (37%) in r²SCAN+rVV10, 0.18 (21%) in optB88-vdW and 0.27 (30%) in RPBE. These are too few for a pass.", "A lower arrangement may exist. A fragment that is no step's reactant has seldom had such a start.", "Of 161 random states and tops on covered faces, a search twice as long from another seed found one lower by over 0.1 eV for 29 (18%), by 1.12 eV at most, and only a higher one for 25. It found one for 1 of the 2 that had none.", "In 14 random cases with no spin in the narrower cells, VASP's r²SCAN+rVV10 gave the saddles' heights over their two ends within 0.008 eV of this program's on average (1.0% of their mean size), and 0.04 eV at worst."], "outcome": "The top is a saddle that was converged on DFT's forces, with a negative curvature along its mode. DFT relaxations from its two sides gave the structures before and after it. Those could stop at 0.05 eV/Å, so either may be a shelf and no true minimum.", "top_above_the_reactants_eV": {"covered": {"rev-vdW-DF2": 1.03, "r²SCAN+rVV10": 1.11, "optB88-vdW": 1.09, "RPBE": 1.03, "range": "0.08 eV, 8% of their mean size (0.08 eV without RPBE)"}, "clean": {"rev-vdW-DF2": 0.51, "r²SCAN+rVV10": 0.54, "optB88-vdW": 0.58, "RPBE": 0.71}}, "top_above_the_free_molecule_eV": {"covered": {"rev-vdW-DF2": -0.19, "r²SCAN+rVV10": -0.28, "optB88-vdW": -0.22, "RPBE": 0.55, "range": "0.83 eV, 268% of their mean size (0.09 eV without RPBE)", "signs": "differ, but only by RPBE's"}, "clean": {"rev-vdW-DF2": -0.31, "r²SCAN+rVV10": -0.44, "optB88-vdW": -0.28, "RPBE": 0.51}}, "top_above_the_products_eV": {"covered": {"rev-vdW-DF2": 1.17, "r²SCAN+rVV10": 1.26, "optB88-vdW": 1.19, "RPBE": 1.19, "range": "0.09 eV, 7% of their mean size (0.09 eV without RPBE)"}, "clean": {"rev-vdW-DF2": 1.03, "r²SCAN+rVV10": 1.14, "optB88-vdW": 1.09, "RPBE": 1.12}}, "reaction_energy_eV": {"covered": {"rev-vdW-DF2": -0.14, "r²SCAN+rVV10": -0.15, "optB88-vdW": -0.1, "RPBE": -0.17, "range": "0.07 eV, 50% of their mean size (0.05 eV without RPBE)", "signs": "agree"}, "clean": {"rev-vdW-DF2": -0.51, "r²SCAN+rVV10": -0.6, "optB88-vdW": -0.51, "RPBE": -0.41}}, "rise_of_the_top_from_the_clean_face_eV": {"rev-vdW-DF2": 0.12, "r²SCAN+rVV10": 0.17, "optB88-vdW": 0.05, "RPBE": 0.05, "range": "0.12 eV, of values near zero (0.12 eV without RPBE)", "signs": "agree"}, "rates": {"about": "By transition-state theory, at kT/h over the highest in free energy of the top and the two sides, with no tunnelling, diffusion or count of equivalent paths. Where two fragments meet, a constant is per site, and is to be multiplied by both coverages. The adsorbate's atoms vibrate harmonically on a rigid slab, with imaginary modes and those under 50 cm⁻¹ raised to that, which understates the entropy of what is loosely bound. They leave out the layer's own vibrations and the entropy of its arrangements.", "°C": [200, 300, 400], "forward": {"rev-vdW-DF2_zero_point_change_to_the_top_eV": -0.23, "rev-vdW-DF2_prefactor_over_the_top_at_300_°C_per_s": "7.8e+12", "log10_rate_constant_per_s": {"rev-vdW-DF2": [4.3, 5.8, 7.0], "r²SCAN+rVV10": [3.4, 5.1, 6.3], "optB88-vdW": [3.6, 5.3, 6.5], "RPBE": [4.3, 5.8, 7.0], "range": [0.9, 0.7, 0.7], "range_without_RPBE": [0.9, 0.7, 0.7]}}, "backward": {"rev-vdW-DF2_zero_point_change_to_the_top_eV": -0.06, "rev-vdW-DF2_prefactor_over_the_top_at_300_°C_per_s": "9.7e+12", "log10_rate_constant_per_s": {"rev-vdW-DF2": [1.1, 3.3, 4.8], "r²SCAN+rVV10": [0.1, 2.4, 4.0], "optB88-vdW": [0.9, 3.1, 4.6], "RPBE": [0.9, 3.0, 4.6], "range": [1.0, 0.9, 0.8], "range_without_RPBE": [1.0, 0.9, 0.8]}}, "from_the_gas": {"about": "Of an ideal gas that is trapped at every collision, and then either leaves or takes this step, on 15 sites a nm². It assumes a free way to where the path begins, which may be a ready hole in the layer, so the real chance may be orders of magnitude lower.", "collisions_per_site_and_s_at_10_Pa": [14000.0, 13000.0, 12000.0], "log10_chance_per_collision_if_the_way_in_is_free": {"rev-vdW-DF2": [-0.4, -0.8, -1.0], "r²SCAN+rVV10": [-0.1, -0.3, -0.5], "optB88-vdW": [-0.2, -0.5, -0.8], "RPBE": [-8.1, -7.2, -6.5], "range": [8.0, 6.9, 6.0], "range_without_RPBE": [0.3, 0.5, 0.5]}}}, "in_rev-vdW-DF2": {"apart": {"CH3OH*": "O to 1 Rh", "CH3O*": "O to 2 Rh", "H*": "H to 2 Rh"}, "along_the_path": {"before": {"eV_against_the_top_on_the_structures_mesh": -0.97, "parting_O5–H6_Å": 0.99, "bonded": "O to 1 Rh"}, "top": {"eV_against_the_top_on_the_structures_mesh": 0.0, "parting_O5–H6_Å": 1.4, "bonded": "O to 2 Rh; H to 1 Rh"}, "after": {"eV_against_the_top_on_the_structures_mesh": -1.06, "parting_O5–H6_Å": 4.06, "bonded": "O to 2 Rh; H to 3 Rh"}}, "at_the_top": {"bonds_to_the_slab_Å": {"O5–Rh(s)": [2.13, 2.19], "H6–Rh(s)": [1.72]}, "own_bonds_Å": {"C1–H2": 1.1, "C1–H3": 1.1, "C1–H4": 1.1, "C1–O5": 1.44}, "bader_charge_e": -0.15, "bader_charges_e": {"C1": 0.45, "H2": 0.05, "H3": 0.04, "H4": 0.05, "O5": -0.97, "H6": 0.23}, "work_function_eV": {"the_layer_alone": 5.8, "with_it": 5.58}, "wavenumbers_cm-1": "943i 71 97 135 207 270 318 545 948 1102 1120 1144 1403 1424 1430 2939 3022 3034", "to_the_nearest_spectators_Å": ["H4–F(l) 2.69", "H2–F(l) 3.04", "H6–F(l) 3.06"], "structure_Å": "C1 0.00 0.00 2.96; H2 -0.46 -0.96 3.24; H3 -0.53 0.83 3.45; H4 1.06 0.01 3.25; O5 -0.09 0.16 1.53; H6 -1.28 -0.03 0.83; Rh(s) 0.09 1.64 -0.07; Rh(s) 0.63 -1.02 -0.08; Rh(s) -1.83 -0.13 -0.79; F(l) 3.55 0.89 2.75; F(l) -0.67 -3.89 4.06; F(l) -3.89 -0.88 2.20"}}, "notes": ["Some of the clean face's values are from a cell of another width."], "doubts": ["The barrier to getting through the layer from the gas has no estimate here, and may be what limits this step."], "run_times": ["a search for a fragment's layers with the learned potential PET-MAD (218 atoms): 7,872 s on 16 vCPUs (AMD EPYC).", "anneals by molecular dynamics, and relaxations with a learned potential, and not DFT (162 atoms): 142 s on one shared H100.", "relaxations with a learned potential, and not DFT (162 atoms): 3 s on one shared H100.", "rev-vdW-DF2 relaxation of a slab in our DFT code, 5 runs (162 atoms): 321 to 812 s each on 16 vCPUs (AMD EPYC, Intel Xeon).", "rev-vdW-DF2 single point on a slab in our DFT code, with a search for lower electronic states, 3 runs (162 to 168 atoms): 86 to 798 s each on 16 vCPUs (AMD EPYC).", "a search for a fragment's poses with the learned potential PET-MAD (126 atoms): 472 s on 16 vCPUs (AMD EPYC).", "a search for a step's saddles with the learned potential PET-MAD, 2 runs (126 to 168 atoms): 1,041 to 2,820 s each on 16 vCPUs (AMD EPYC, Intel Xeon).", "a search for a fragment's poses among spectators with the learned potential PET-MAD (168 atoms): 937 s on 16 vCPUs (AMD EPYC).", "rev-vdW-DF2 search for a saddle and its ends in our DFT code, with the learned potential PET-MAD choosing the steps (168 atoms): 5,480 s on 16 vCPUs (Intel Xeon).", "r²SCAN+rVV10 single point on a slab in our DFT code, with a search for lower electronic states, 2 runs (162 to 168 atoms): 538 to 679 s each on 16 vCPUs (AMD EPYC).", "optB88-vdW single point on a slab in our DFT code, with a search for lower electronic states, 2 runs (162 to 168 atoms): 151 to 168 s each on 16 vCPUs (AMD EPYC).", "RPBE single point on a slab in our DFT code, with a search for lower electronic states, 2 runs (162 to 168 atoms): 92 to 198 s each on 16 vCPUs (AMD EPYC, Intel Xeon).", "rev-vdW-DF2 force constants of an adsorbate by finite differences in our DFT code (168 atoms): 2,458 s on 16 vCPUs (AMD EPYC)."]}